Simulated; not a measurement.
{"formula": "BaSrGdNbO6", "space_group": "P-1", "property": "electric field gradients and quadrupole couplings", "method": {"name": "r²SCAN", "program": "dft", "known_error": "In our tests on 74 crystals, none a known magnet or with a U, 83 quadrupole couplings lay typically 10% from the measured ones, but small ones can be far off, and in four salts with nearly degenerate d orbitals Fe's Mössbauer splittings were mostly 1.6 to 3 times too large."}, "notes": ["The gradients are for atoms at rest. Vzz is the tensor's principal value of largest size. A coupling is the size of eQVzz/h, for the isotope's tabulated quadrupole moment Q (Stone, IAEA, INDC(NDS)-0833, 2021). A site's number counts its element's sites in the structure's order.", "Spin–orbit coupling is left out, which can move the gradients at and beside Gd. In our tests it moved some heavy elements' by next to nothing, and Bi's in Bi₂Se₃ by over half.", "The gradient at Gd1 and Gd2 is less sure than the known error says: in our tests on three metals, Gd's was 0.4 to 1.6 times the measured one.", "The gradients are those of the magnetic state, whose order, uneven filling of the orbitals or slight distortion can give a site a gradient or an asymmetry that the structure's symmetry forbids. Where it makes a site's atoms differ, the largest is given. An NQR line leaves out the hyperfine field of that order, which would split it.", "The remaining notes are on the crystal's structure and ground state.", "In a wide-gap oxide of Ti, V, Nb, Ta, Mo or W, the gap in r²SCAN is typically 0 to 15% below the measured edge of absorption, by our tests.", "r²SCAN can choose the wrong magnetic order, or give one to a crystal that really has none."], "caution": "Some of these results are doubtful; see the notes after them.", "values": {"sites": {"Ba": {"Vzz_1e21_V_per_m2": 3.28, "asymmetry": 0.94, "isotope": "137Ba", "quadrupole_coupling_size_MHz": 18.7, "highest_NQR_line_MHz": 10.6}, "Sr": {"Vzz_1e21_V_per_m2": -6.8, "asymmetry": 0.33, "isotope": "87Sr", "quadrupole_coupling_size_MHz": 50.2, "highest_NQR_line_MHz": 8.29}, "Gd1": {"Vzz_1e21_V_per_m2": -4.42, "asymmetry": 0.82, "isotope": "155Gd", "quadrupole_coupling_size_MHz": 136, "highest_NQR_line_MHz": 75.1}, "Gd2": {"Vzz_1e21_V_per_m2": -4.76, "asymmetry": 0.36, "isotope": "155Gd", "quadrupole_coupling_size_MHz": 146, "highest_NQR_line_MHz": 74.8}, "Nb1": {"Vzz_1e21_V_per_m2": -2.11, "asymmetry": 0.25, "Vzz_axis": "at 28° to its shortest bond (to O)", "isotope": "93Nb", "quadrupole_coupling_size_MHz": 16.3, "highest_NQR_line_MHz": 2.71}, "Nb2": {"Vzz_1e21_V_per_m2": -2.23, "asymmetry": 0.58, "Vzz_axis": "at 29° to its shortest bond (to O)", "isotope": "93Nb", "quadrupole_coupling_size_MHz": 17.3, "highest_NQR_line_MHz": 2.8}, "O1": {"Vzz_1e21_V_per_m2": -0.85, "asymmetry": 0.61, "isotope": "17O", "quadrupole_coupling_size_MHz": 0.524, "highest_NQR_line_MHz": 0.148}, "O2": {"Vzz_1e21_V_per_m2": 1.12, "asymmetry": 0.71, "isotope": "17O", "quadrupole_coupling_size_MHz": 0.693, "highest_NQR_line_MHz": 0.193}, "O3": {"Vzz_1e21_V_per_m2": 1.04, "asymmetry": 0.87, "isotope": "17O", "quadrupole_coupling_size_MHz": 0.643, "highest_NQR_line_MHz": 0.174}, "O4": {"Vzz_1e21_V_per_m2": -0.87, "asymmetry": 0.63, "isotope": "17O", "quadrupole_coupling_size_MHz": 0.538, "highest_NQR_line_MHz": 0.151}, "O5": {"Vzz_1e21_V_per_m2": -0.84, "asymmetry": 0.56, "isotope": "17O", "quadrupole_coupling_size_MHz": 0.518, "highest_NQR_line_MHz": 0.147}, "O6": {"Vzz_1e21_V_per_m2": 0.71, "asymmetry": 0.84, "isotope": "17O", "quadrupole_coupling_size_MHz": 0.439, "highest_NQR_line_MHz": 0.119}}}, "structure": {"cell": {"a": 5.949, "b": 5.956, "c": 8.407, "alpha": 89.69, "beta": 89.77, "gamma": 89.71}, "sites": [["Ba", "2i", 0.0047, 0.516, 0.2502], ["Sr", "2i", 0.4972, 0.0245, 0.2492], ["Gd", "1a", 0, 0, 0], ["Gd", "1h", 0.5, 0.5, 0.5], ["Nb", "1b", 0, 0, 0.5], ["Nb", "1e", 0.5, 0.5, 0], ["O", "2i", 0.0729, 0.9865, 0.7327], ["O", "2i", 0.2066, 0.2605, 0.4759], ["O", "2i", 0.2366, 0.2965, 0.0197], ["O", "2i", 0.2619, 0.7967, 0.454], ["O", "2i", 0.3033, 0.7685, 0.0444], ["O", "2i", 0.4454, 0.5409, 0.7671]], "relaxed_in": "r²SCAN", "starting_structure": "a calculated one from the Alexandria database"}, "ground_state": {"method": "r²SCAN", "program": "dft", "energy_above_hull_meV_per_atom": 13, "magnetic_order": "ferromagnetic", "kind_of_order_is_decided_in_this_method": false}, "notes_on_the_results": {"notes": ["By Löwdin's projections, Nb1's d orbitals hold 3.04 electrons, and dxy + dx²−y² − (dxz + dyz)/2 − dz² is 0.00, with z along the axis of Vzz; Nb2's d orbitals hold 3.04 electrons, and dxy + dx²−y² − (dxz + dyz)/2 − dz² is −0.02, with z along the axis of Vzz. These counts move charge from anions to cations, so they compare only between sites with like neighbours, and to about 0.03 electron. A positive imbalance makes Vzz more positive, but uneven p orbitals, which aren't counted, often outweigh it.", "Where the asymmetry is near 1, Vzz's sign and axis say little.", "The remaining notes are on the crystal's structure and ground state.", "The magnetic order is undecided, since the lowest states are too close to rank with confidence.", "The gap depends on the order: in r²SCAN and on the same k-points, another state, with opposed spins and no net moment, has a gap that is 0.09 eV wider."]}, "run_times": {"this_property": ["r²SCAN single point with electric field gradients (20 atoms, 140 k-points, spin-polarised): 89 s on 16 vCPUs (Intel Xeon).", "r²SCAN single point (20 atoms, 140 k-points, spin-polarised): 2.4 min on 16 vCPUs (Intel Xeon).", "Together these used 62 vCPU-minutes."]}}